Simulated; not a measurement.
{"material": "Fm-3m PtIn₂(111) on I4/mmm WSi₂(110)", "family": "joints between two conductors", "design": {"substrate": "WSi2", "film": "PtIn2", "fit": 1}, "method": "One abrupt interface between two stoichiometric slabs in vacuum, at 0 K, with the film strained to the substrate. Indices are on the axes of each space group's standard setting. Each crystal was relaxed beforehand in r²SCAN+rVV10 in VASP. The learned potential PET-MAD ranked its faces and endings, and with D3 chose the arrangement, and but for magnetic metals and some other magnets set the film's thinning and inner displacements and each slab's far face, which DFT holds as they are. r²SCAN+rVV10 in our DFT code (PAW, 480 eV, dipole correction) relaxed up to 6 Å on each side of the interface, and the same atoms of each slab alone, for up to three pairs of endings. The values are those of the pair with the highest work of separation less the cost of its two cuts, which is the potential's less what the bare slabs gain in DFT.", "check_against_measurements": {"summary": "The works were compared with published values for 30 pairs. The 6 pairs of solid elements, whose values rest on estimated surface energies, were 0.27 J/m² off (root mean square), but the 24 of a metal on a carbide, nitride or boride, mostly measured as liquid drops and then raised by 28% (the median by which the solid metals' calculated surface energies exceed their liquids' measured surface tensions), were 1.3 J/m² too high on average, and their differences hardly beat predicting none (1.15 against 1.26 J/m²). The work functions of 41 faces, nearly all of elements, were 0.31 eV off, and 0.11 eV too low on average. Works between other compounds, and the distance, are unchecked. About a fifth of the library was added after this comparison: most of its magnets, ordered alloys and semimetals, every crystal of over 24 atoms, and those with Pr, Nd or a noble gas.", "properties": {"work of separation": {"bar": "missed, with an error in a change of 1.18 J/m², against a bar of 0.45 and 1.44 for predicting no change", "least_change_taken_as_resolved": "1.45 J/m²"}, "contact potential": {"bar": "missed, with an error in a change of 0.41 eV, against a bar of 0.30 and 0.82 for predicting no change", "least_change_taken_as_resolved": "0.45 eV"}}}, "warnings": ["Nothing tests how far the two crystals would react in time, or whether this interface could be grown. Other faces, endings or oxygen contents can give very different values."], "substrate": {"formula": "WSi2", "space_group": "I4/mmm", "lattice_lengths_A": [3.204, 3.204, 7.795], "face": "(110)", "cells_in_the_ending": 1, "outer_planes_before_relaxing": "WSi₂, WSi₂ at 2.3 Å", "on_the_relaxed_bare_face": "each element's outermost atom lies at a depth of 0.0 Å for Si and 0.1 Å for W", "bare_work_function_eV": 4.33}, "film": {"formula": "PtIn2", "space_group": "Fm-3m", "lattice_lengths_A": [6.387, 6.387, 6.387], "face": "(111)", "cells_in_the_ending": 1, "outer_planes_before_relaxing": "In, Pt at 0.9 Å, In at 1.8 Å", "on_the_relaxed_bare_face": "each element's outermost atom lies at a depth of 0.0 Å for In and 0.9 Å for Pt", "note": "The lattice lengths are the unstrained crystal's, and the bare levels the strained film's.", "bare_work_function_eV": 4.28}, "fit": "1 cell of PtIn₂(111) on 1 of WSi₂(110), with [1-10] along [1-11], in 17.7 Å² and 30 atoms; the film is strained by +0.3% and −0.4% in the plane and +0.1% along its normal", "values": {"work_of_separation_J_per_m2": 1.96, "shortest_distance_across_A": 2.59, "contact_potential_eV": -0.05}, "standard_errors": {}, "definitions": {"work_of_separation_J_per_m2": "The energy to part the interface into two relaxed slabs, with the film still strained.", "shortest_distance_across_A": "The shortest distance between an atom of the substrate and one of the film.", "contact_potential_eV": "The film's work function less the substrate's, on the bare faces that join."}, "search": ["the learned potential PET-MAD, with D3's dispersion, relaxed 32 placings, and has a work of separation of 2.23 J/m² for this one", "WSi₂ ends, before relaxing and in one cell of its face, in WSi₂, WSi₂ at 2.3 Å", "PtIn₂ ends, before relaxing and in one cell of its face, in In, Pt at 0.9 Å, In at 1.8 Å"], "other_endings": [], "bonding": "shortest distance across 2.59 Å (In–Si, the film's atom first); contacts within 1.17 times their covalent radii and 0.7 Å of both atoms' shortest: In–Si 11.3 per nm² at 2.59–2.80 Å, Pt–W 5.7 per nm² at 3.27 Å, In–W 5.7 per nm² at 3.27 Å", "structure": {"cell_A": [[4.508, 0.0, 0.0], [-2.231, 3.917, 0.0], [0.0, 0.0, 40.32]], "symbols": "W Si Si W Si Si W Si Si W Si Si W Si Si W Si Si In Pt In In Pt In In Pt In In Pt In", "substrate_atoms": 18, "positions_from_the_learned_potential_A": [[1.14, 1.96, 7.18], [-1.13, 3.28, 7.02], [3.41, 0.64, 7.02], [0.0, 0.0, 9.38], [2.26, 1.31, 9.31], [0.02, 2.61, 9.3], [1.14, 1.96, 11.58], [-1.12, 3.27, 11.58], [3.39, 0.65, 11.58], [2.27, 3.92, 13.84], [2.25, 1.31, 13.82], [0.02, 2.61, 13.82], [1.13, 1.96, 16.05], [-1.12, 3.27, 16.09], [3.4, 0.64, 16.09], [4.5, 0.0, 18.3], [2.28, 1.29, 18.26], [-0.0, 2.62, 18.33], [-0.82, 3.12, 33.3], [3.67, 0.51, 32.46], [1.42, 1.82, 31.54], [3.67, 0.51, 29.7], [1.42, 1.81, 28.78], [-0.83, 3.12, 27.86], [1.42, 1.81, 26.01], [-0.83, 3.12, 25.12], [3.66, 0.51, 24.16], [-0.8, 3.1, 22.36], [3.7, 0.49, 21.42], [1.41, 1.82, 20.68]], "relaxed_positions_A": [[1.14, 1.96, 7.18], [-1.13, 3.28, 7.02], [3.41, 0.64, 7.02], [0.0, 0.0, 9.38], [2.26, 1.31, 9.31], [0.02, 2.61, 9.3], [1.14, 1.96, 11.58], [-1.12, 3.27, 11.58], [3.39, 0.65, 11.58], [2.28, 3.91, 13.84], [2.25, 1.31, 13.85], [0.02, 2.61, 13.84], [1.14, 1.96, 16.09], [-1.12, 3.27, 16.13], [3.4, 0.64, 16.13], [4.49, 0.01, 18.33], [2.28, 1.29, 18.33], [0.01, 2.61, 18.38], [-0.82, 3.12, 33.34], [3.67, 0.51, 32.5], [1.42, 1.82, 31.58], [3.67, 0.51, 29.74], [1.42, 1.82, 28.82], [-0.83, 3.13, 27.9], [1.42, 1.82, 26.05], [-0.85, 3.14, 25.15], [3.63, 0.53, 24.19], [-0.81, 3.11, 22.39], [3.68, 0.5, 21.45], [1.38, 1.84, 20.7]], "largest_force_eV_per_A": 0.019}, "run_times": ["structure search with the learned potential PET-MAD and D3 (30 atoms): 76 s on 16 vCPUs (AMD EPYC).", "r²SCAN+rVV10 relaxation of a slab in our DFT code, 3 runs (12 to 30 atoms): 29 to 77 s each on 16 vCPUs (AMD EPYC, Intel Xeon).", "r²SCAN+rVV10 single point of a slab in our DFT code, 3 runs (12 to 30 atoms): 10 to 97 s each on 16 vCPUs (AMD EPYC)."]}